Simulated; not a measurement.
{"formula": "MgNiFe4O8", "space_group": "C2/m", "property": "band gap and magnetic moments under pressure", "method": {"name": "r²SCAN+U (U = 2.4 eV on Ni and 2.5 eV on Fe), from cells of slightly less and more volume with the shape and atoms relaxed, at 0 K", "program": "dft", "known_error": "In our tests of r²SCAN on nine mostly stiff crystals without moments, the gap's dE/d ln V was on average 1.0 eV from the measured one and its dE/dP 7 meV per GPa, though a soft crystal's error per GPa can be many times that, and those tests say nothing of a magnet's slopes."}, "notes": ["The remaining notes are on the crystal's structure and ground state.", "In our tests on oxides, the gap in r²SCAN with a U missed measured ones by 0.5 eV on average, and was about as often too wide as too narrow.", "r²SCAN+U can choose the wrong magnetic order, or give one to a crystal that really has none."], "caution": "Some of these results are doubtful; see the notes after them.", "structure": {"cell": {"a": 10.187, "b": 5.934, "c": 5.905, "beta": 124.88}, "sites": [["Mg", "2a", 0, 0, 0], ["Ni", "2c", 0, 0, 0.5], ["Fe", "4f", 0.25, 0.25, 0.5], ["Fe", "4i", 0.3799, 0, 0.1308], ["O", "4i", 0.2472, 0, 0.2627], ["O", "4i", 0.2486, 0, 0.7366], ["O", "8j", 0.0107, 0.2413, 0.2612]], "relaxed_in": "r²SCAN+U (U = 2.4 eV on Ni and 2.5 eV on Fe)", "starting_structure": "a calculated one from the Materials Project"}, "values": {"gap_slope_with_pressure_meV_per_GPa": -9.6, "gap_slope_with_log_volume_eV": 1.84, "least_direct_gap_slope_with_log_volume_eV": null, "log_moment_slope_with_log_volume": 0.14, "hydrostatic_bulk_modulus_GPa": 191}, "ground_state": {"method": "r²SCAN+U", "program": "dft", "energy_above_hull_meV_per_atom": 1, "band_gap_eV": 1.63, "magnetic_order": "ferrimagnetic"}, "notes_on_the_results": {"notes": ["With 2% less and more volume (steps of 0.02 in ln V), and the shape and atoms relaxed, in the same magnetic order, the pressure changes by +3.98 and −3.66 GPa, which is a bulk modulus of 191 GPa. Each 1% of volume changes a by 0.34%, b by 0.33% and c by 0.33%, and the angles too.", "The r²SCAN+U gap changes by −38 meV when squeezed and by +36 meV when stretched, so dE/d ln V is 1.84 eV and dE/dP is −9.6 meV per GPa.", "The least direct gap changes by −12 meV when squeezed and by −3 meV when stretched. Those make no single slope. The squeezed side alone gives a dE/d ln V of 0.62 eV and the stretched side −0.14, and neither counts as a result.", "The integral of the spin density's size, which is 1.38 μB per atom, changes by −0.28% when squeezed and by +0.26% when stretched, so d ln m/d ln V is 0.14. The net moment doesn't change."]}, "run_times": {"this_property": ["r²SCAN+U relaxation in a fixed cell, 7 runs (14 atoms, 294 k-points, spin-polarised): from 24 s (1 step) to 45 s (4 steps) on 16 vCPUs (AMD EPYC), summing to 4.0 min.", "r²SCAN+U single point with band energies, 3 runs (14 atoms, 294 k-points, bands at 74 k-points, spin-polarised): 20 to 21 s each on 16 vCPUs (AMD EPYC), summing to 62 s.", "Together these used 81 vCPU-minutes."]}}